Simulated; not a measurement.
{"material": "Hg2AsF6", "space_group": "C2/m (12)", "method": "Plane-wave PAW DFT in our DFT code, on a perfect, fully ordered crystal, which may really be disordered, or stable only at another pressure or temperature. The main method, r²SCAN, relaxed it at 0 K within its space group, and searched its primitive cell for a lower electronic or magnetic state. Its Fermi surface is in r²SCAN, PBEsol, LAK (the meta-GGA of Lebeda, Aschebrock and Kümmel), HSE06 and r²SCAN with spin–orbit coupling, all from that structure and any moments, with no further search. Spin–orbit coupling is left out unless it's named. The interpolated bands were cut into sheets at a row of energies, for a thermal mean at 295 K, and Chambers's formula was summed over the electrons' semiclassical orbits on them, without magnetic breakdown. Except in any section on phonons, the scattering isn't calculated. Every state is assumed to have either the same mean free path λ or the same relaxation time, whose size then cancels from the weak-field Hall coefficient. The Hall tensors for assumed scattering in r²SCAN, PBEsol, LAK, HSE06 and r²SCAN with spin–orbit coupling, at 295 and 0 K, and any bands' parts of them, come instead from further runs, in which our own code summed the weak-field limit of Chambers's formula over the sheets' triangles, with no orbits. Those sheets were cut at the usual accuracy.", "definitions": "The Hall tensor R is that of E = (R B) × J, and is negative for electrons. Its mean is a third of its trace. The Hall density is 1/|eR|, from that mean, and counts the carriers only for a single round pocket. ρλ is the resistivity times an equal path, and its mean is that of the mean conductivity. The Hall mobility is the size of the mean R over the mean resistivity, so in an anisotropic metal it mixes directions. It's left out where the anisotropy is extreme, or puts it above the mobility for every choice of axes. The ballistic conductance is per area of the named plane. x lies along a, y in the plane of a and b, and z at right angles to both.", "tests": "Our tests, as shares of a Hall tensor's largest component (or of 0.5e-10 m³/C, if that is more), for assumed scattering: in the main method, finer meshes and sheets moved about 4,000 metals' tensors at 0 K by a median 0.3%, about one in 100 by over 10%, and the worst by 56%. Our own sum over the triangles stands in for the orbits where the usual sheets failed, where ρλ differs over tenfold between directions, or where the tensors at 0 and 295 K lie very far apart. In PBEsol, VASP with BoltzTraP2 repeated 131 cells of up to 8 atoms within a median 2.5% for equal paths and 5% for equal times, though a tenth were over about 20% off, and the worst 73%. The finer settings moved the mean transverse magnetoresistance at 100 T nm by a median 0.3% of itself and up to 20%, where it's over 0.001%. HSE06's k-mesh is twice as coarse as the others', and neither it nor the phonons' meshes were tested.", "lab_check": "Our Hall coefficients missed their lab check, which was fixed beforehand for equal paths. In 15 nonmagnetic compounds at room temperature, two of them silicides and none an aluminide, the main method's differed from the measured ones by a median 59%, with one sign wrong, and 5 of 14 elements' signs were wrong too. For equal times the compounds' differed by 57%, with no sign wrong. With the phonons' own scattering they differed by 39%, with no sign wrong, in the 14 that gave a value. Most of the measurements are of films or were read off figures, and three doubtful ones were left out. Other studies of three of our worst misses, which we looked for only afterwards, differ from those used by up to tenfold and lie nearer to ours, so these figures may overstate our errors up to twofold.", "doubts": ["Dispersion may matter to its structure, and was left out, so any weakly bound layers or chains may lie too far apart.", "Some of these results are doubtful; see the notes after them."], "with_the_phonons'_scattering": "Its phonons weren't calculated, so its stability is unchecked too.", "Hall_coefficient_at_295_K_for_assumed_scattering_1e-10_m3_C": {"r²SCAN": {"equal_mean_free_paths": {"xx": 76.4, "xz": 0.955, "yy": -0.03, "zx": 0.001, "zz": -0.026, "mean": 25.4}, "equal_relaxation_times": {"xx": 53.7, "xz": 19.2, "yy": -13.5, "zx": 0.027, "zz": -10.7, "mean": 9.82}}, "PBEsol": {"equal_mean_free_paths": {"xx": 82.7, "xz": 0.385, "yy": -0.043, "zx": 0.001, "zz": -0.039, "mean": 27.5}, "equal_relaxation_times": {"xx": 58.8, "xz": 17.6, "yy": -14.4, "zx": 0.038, "zz": -11.6, "mean": 11.0}}, "LAK": {"equal_mean_free_paths": {"xx": 81.5, "xz": 1.82, "yy": -0.036, "zx": 0.001, "zz": -0.027, "mean": 27.1}, "equal_relaxation_times": {"xx": 59.8, "xz": 22.7, "yy": -13.2, "zx": 0.027, "zz": -9.89, "mean": 12.2}}, "HSE06": {"equal_mean_free_paths": {"xx": 64.0, "xz": 1.03, "yy": -0.023, "zx": 0.001, "zz": -0.02, "mean": 21.3}, "equal_relaxation_times": {"xx": 44.6, "xz": 16.1, "yy": -11.4, "zx": 0.02, "zz": -9.1, "mean": 8.04}}, "r²SCAN with spin–orbit coupling": {"equal_mean_free_paths": {"xx": 73.3, "xz": 1.68, "yy": -0.03, "zx": 0.002, "zz": -0.027, "mean": 24.4}, "equal_relaxation_times": {"xx": 50.0, "xz": 16.9, "yy": -13.6, "zx": 0.027, "zz": -11.2, "mean": 8.38}}}, "its_mean_for_equal_paths": {"sign": "All 5 methods with a value have it positive, though they share that assumption.", "range_across_methods_1e-10_m3_C": 6.2, "as_percent_of_their_mean_size": 25.0}, "from_that_mean": {"r²SCAN": {"sign": "as of holes", "Hall_density_1e22_per_cm3": 0.245, "Hall_density_per_atom": 0.0419}, "PBEsol": {"sign": "as of holes", "Hall_density_1e22_per_cm3": 0.227, "Hall_density_per_atom": 0.0387}, "LAK": {"sign": "as of holes", "Hall_density_1e22_per_cm3": 0.23, "Hall_density_per_atom": 0.0392}, "HSE06": {"sign": "as of holes", "Hall_density_1e22_per_cm3": 0.293, "Hall_density_per_atom": 0.05}, "r²SCAN with spin–orbit coupling": {"sign": "as of holes", "Hall_density_1e22_per_cm3": 0.256, "Hall_density_per_atom": 0.0437}}, "by_band_in_r²SCAN_for_equal_paths": {"about": "The bands near the Fermi level, upwards in energy, but for those with next to no part. Two that a screw axis sticks together on a face of the zone count as one.", "bands": [{"percent_of_the_conductivity": 100.0, "part_of_the_mean_Hall_coefficient_1e-10_m3_C": 25.4}]}, "magnetoresistance": {"about": "The rise of the resistivity in a field, in % and to no finer than 0.001, for equal paths. It depends only on the field times the path. A mean is over fields and currents along x, y and z. These values have no lab check.", "transverse_mean": {"r²SCAN": {"100 T nm": 0.22, "1000 T nm": 22.0}, "PBEsol": {"100 T nm": 0.22, "1000 T nm": 22.0}, "LAK": {"100 T nm": 0.22, "1000 T nm": 22.0}, "HSE06": {"100 T nm": 0.22, "1000 T nm": 22.0}, "r²SCAN with spin–orbit coupling": {"100 T nm": 0.22, "1000 T nm": 22.0}}, "longitudinal_mean": {"r²SCAN": {"100 T nm": 0.009, "1000 T nm": 0.51}, "PBEsol": {"100 T nm": 0.011, "1000 T nm": 0.66}, "LAK": {"100 T nm": 0.008, "1000 T nm": 0.5}, "HSE06": {"100 T nm": 0.006, "1000 T nm": 0.38}, "r²SCAN with spin–orbit coupling": {"100 T nm": 0.009, "1000 T nm": 0.51}}, "in_r²SCAN_at_100_T_nm": {"field along x": {"current along x": 0.0, "current along y": 0.001, "current along z": 0.001}, "field along y": {"current along x": 0.0, "current along y": 0.012, "current along z": 0.72}, "field along z": {"current along x": 0.0, "current along y": 0.61, "current along z": 0.014}}}, "Fermi_surface": {"r²SCAN": {"rho_lambda_1e-16_ohm_m2": {"xx": 18.5, "xz": -0.359, "yy": 15400.0, "zx": -0.359, "zz": 17800.0, "mean": 55.3}, "mean_speed_1e5_m_s": 12.9, "ballistic_conductance_1e15_S_m2": {"(001)": 0.00784, "(100)": 0.257, "(010)": 0.00838, "(110)": 0.23, "(101)": 0.166, "(011)": 0.00748, "(111)": 0.158}}, "PBEsol": {"rho_lambda_1e-16_ohm_m2": {"xx": 18.5, "xz": -0.329, "yy": 11800.0, "zx": -0.329, "zz": 13000.0, "mean": 55.3}, "mean_speed_1e5_m_s": 12.1, "ballistic_conductance_1e15_S_m2": {"(001)": 0.00916, "(100)": 0.257, "(010)": 0.00955, "(110)": 0.23, "(101)": 0.166, "(011)": 0.0087, "(111)": 0.158}}, "LAK": {"rho_lambda_1e-16_ohm_m2": {"xx": 18.5, "xz": -0.382, "yy": 14100.0, "zx": -0.382, "zz": 18600.0, "mean": 55.3}, "mean_speed_1e5_m_s": 13.0, "ballistic_conductance_1e15_S_m2": {"(001)": 0.00767, "(100)": 0.257, "(010)": 0.00877, "(110)": 0.23, "(101)": 0.166, "(011)": 0.0074, "(111)": 0.158}}, "HSE06": {"rho_lambda_1e-16_ohm_m2": {"xx": 18.5, "xz": -0.357, "yy": 17100.0, "zx": -0.357, "zz": 19700.0, "mean": 55.3}, "mean_speed_1e5_m_s": 14.4, "ballistic_conductance_1e15_S_m2": {"(001)": 0.00745, "(100)": 0.257, "(010)": 0.00796, "(110)": 0.23, "(101)": 0.166, "(011)": 0.0071, "(111)": 0.158}}, "r²SCAN with spin–orbit coupling": {"rho_lambda_1e-16_ohm_m2": {"xx": 18.5, "xz": -0.588, "yy": 15200.0, "zx": -0.588, "zz": 16700.0, "mean": 55.3}, "mean_speed_1e5_m_s": 12.6, "ballistic_conductance_1e15_S_m2": {"(001)": 0.00809, "(100)": 0.257, "(010)": 0.00844, "(110)": 0.23, "(101)": 0.166, "(011)": 0.00768, "(111)": 0.158}}}, "at_0_K": {"Hall_coefficient_1e-10_m3_C": {"r²SCAN": {"equal_mean_free_paths": {"xx": 77.0, "xz": 0.685, "yy": -0.031, "zx": 0.001, "zz": -0.027, "mean": 25.7}, "equal_relaxation_times": {"xx": 54.2, "xz": 19.0, "yy": -13.5, "zx": 0.027, "zz": -10.7, "mean": 9.98}}, "PBEsol": {"equal_mean_free_paths": {"xx": 83.4, "xz": 0.384, "yy": -0.043, "zx": 0.001, "zz": -0.039, "mean": 27.8}, "equal_relaxation_times": {"xx": 59.3, "xz": 17.7, "yy": -14.4, "zx": 0.038, "zz": -11.6, "mean": 11.1}}, "LAK": {"equal_mean_free_paths": {"xx": 82.1, "xz": 1.6, "yy": -0.036, "zx": 0.001, "zz": -0.027, "mean": 27.3}, "equal_relaxation_times": {"xx": 60.2, "xz": 22.5, "yy": -13.2, "zx": 0.027, "zz": -9.89, "mean": 12.4}}, "HSE06": {"equal_mean_free_paths": {"xx": 64.4, "xz": 0.735, "yy": -0.023, "zx": 0.001, "zz": -0.02, "mean": 21.5}, "equal_relaxation_times": {"xx": 44.9, "xz": 15.8, "yy": -11.4, "zx": 0.02, "zz": -9.1, "mean": 8.14}}, "r²SCAN with spin–orbit coupling": {"equal_mean_free_paths": {"xx": 73.9, "xz": 1.39, "yy": -0.03, "zx": 0.002, "zz": -0.027, "mean": 24.6}, "equal_relaxation_times": {"xx": 50.5, "xz": 16.7, "yy": -13.6, "zx": 0.027, "zz": -11.2, "mean": 8.54}}}, "largest_change_of_a_component_with_finer_meshes_and_sheets_in_r²SCAN": {"equal_mean_free_paths": {"1e-10_m3_C": 1.3, "percent_of_the_largest_component": 1.6}, "equal_relaxation_times": {"1e-10_m3_C": 1.4, "percent_of_the_largest_component": 2.5}}}, "copper_calculated_likewise": {"Hall_coefficient_at_295_K_1e-10_m3_C": {"with_the_phonons'_scattering": {"r²SCAN": -0.399, "PBEsol": -0.389, "RPBE": -0.477}, "equal_mean_free_paths": {"r²SCAN": -0.357, "PBEsol": -0.358, "LAK": -0.35, "HSE06": -0.375}, "equal_relaxation_times": {"r²SCAN": -0.452, "PBEsol": -0.453, "LAK": -0.444, "HSE06": -0.472}}, "transverse_magnetoresistance_at_100_T_nm_percent": {"r²SCAN": 0.027, "PBEsol": 0.027, "LAK": 0.027, "HSE06": 0.028}}, "structure_in_r²SCAN": {"conventional_cell": {"lengths_A": [5.3669, 10.276, 5.8652], "angles_deg": [90.0, 108.27, 90.0]}, "primitive_vectors_A": [[2.6835, -5.138, 0.0], [2.6835, 5.138, 0.0], [-1.8386, 0.0, 5.5695]], "fractional_sites": [["Hg", 0.7399, 0.2601, 0.0], ["Hg", 0.2601, 0.7399, 0.0], ["As", 0.0, 0.0, 0.5], ["F", 0.8302, 0.1698, 0.5], ["F", 0.1698, 0.8302, 0.5], ["F", 0.1715, 0.1715, 0.2936], ["F", 0.8285, 0.8285, 0.7064], ["F", 0.2944, 0.2944, 0.7369], ["F", 0.7056, 0.7056, 0.2631]]}, "notes_on_the_results": {"doubts": ["In r²SCAN its ρλ differs 960-fold between directions, so a polycrystal's Hall coefficient can lie far from this mean.", "In r²SCAN, PBEsol, LAK, HSE06 and r²SCAN with spin–orbit coupling it conducts so poorly in some direction that the Hall components with the current or the Hall voltage along it, and so their mean, may be numerically unsure."]}, "run_times": ["r²SCAN relaxation of the crystal, with a search for lower electronic states, in our DFT code (9 atoms): 661 s on 32 vCPUs (Intel Xeon).", "r²SCAN Fermi sheets at 295 K, with their orbits in a magnetic field, in our DFT code (9 atoms): 35 s on 16 vCPUs (AMD EPYC).", "r²SCAN Fermi sheets at 0 K, with their orbits in a magnetic field, in our DFT code, 2 runs (9 atoms): 93 to 234 s each on 16 vCPUs (Intel Xeon).", "PBEsol Fermi sheets at 295 K, with their orbits in a magnetic field, in our DFT code (9 atoms): 27 s on 16 vCPUs (AMD EPYC).", "PBEsol Fermi sheets at 0 K, with their orbits in a magnetic field, in our DFT code (9 atoms): 40 s on 16 vCPUs (Intel Xeon).", "LAK Fermi sheets at 295 K, with their orbits in a magnetic field, in our DFT code (9 atoms): 113 s on 16 vCPUs (Intel Xeon).", "LAK Fermi sheets at 0 K, with their orbits in a magnetic field, in our DFT code (9 atoms): 38 s on 16 vCPUs (AMD EPYC).", "HSE06 Fermi sheets at 295 K, with their orbits in a magnetic field, in our DFT code (9 atoms): 438 s on 16 vCPUs (Intel Xeon).", "HSE06 Fermi sheets at 0 K, with their orbits in a magnetic field, in our DFT code (9 atoms): 201 s on 16 vCPUs (AMD EPYC).", "r²SCAN with spin–orbit coupling Fermi sheets at 295 K, with their orbits in a magnetic field, in our DFT code (9 atoms): 137 s on 16 vCPUs (AMD EPYC).", "r²SCAN with spin–orbit coupling Fermi sheets at 0 K, with their orbits in a magnetic field, in our DFT code (9 atoms): 563 s on 16 vCPUs (Intel Xeon).", "r²SCAN Fermi sheets at 295 K, for the sum over their triangles, in our DFT code (9 atoms): 186 s on 16 vCPUs (Intel Xeon).", "PBEsol Fermi sheets at 295 K, for the sum over their triangles, in our DFT code (9 atoms): 75 s on 16 vCPUs (AMD EPYC).", "LAK Fermi sheets at 295 K, for the sum over their triangles, in our DFT code (9 atoms): 87 s on 16 vCPUs (AMD EPYC).", "HSE06 Fermi sheets at 295 K, for the sum over their triangles, in our DFT code (9 atoms): 479 s on 16 vCPUs (AMD EPYC).", "r²SCAN with spin–orbit coupling Fermi sheets at 295 K, for the sum over their triangles, in our DFT code (9 atoms): 869 s on 16 vCPUs (Intel Xeon).", "r²SCAN Fermi sheets at 0 K, for the sum over their triangles, in our DFT code (9 atoms): 131 s on 16 vCPUs (Intel Xeon)."]}